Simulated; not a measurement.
{"formula": "Ni2TiSn", "space_group": "Fm-3m", "property": "relaxed structure and ground state", "method": {"name": "r²SCAN0", "program": "dft", "in_general": "The crystal is relaxed with density functional theory in a plane-wave PAW code, using r²SCAN0, a hybrid of r²SCAN with a quarter of exact exchange, with spin. DFT starts from a learned potential's guess (PET-MAD or PET-OMat) where that lies near the starting structure, and from the starting structure too where the guess goes far. A few collinear magnetic orders are tried wherever a moment survives, and the relaxation keeps the starting symmetry unless such an order lowers it. All this is at 0 K, for perfectly ordered crystals, without zero-point energy, spin–orbit coupling, a Hubbard U or long-range dispersion forces. Here r²SCAN relaxes each crystal first and searches its magnetic orders. r²SCAN0 then relaxes it again on a coarser k-mesh, and its energy is corrected to the usual mesh by the change that r²SCAN shows between the two. In HSE06, where we tested it, that leaves an error of about 2 meV per atom in an insulator, and up to 20 in a metal. Where both functionals give a crystal no moments and a gap of over 0.15 eV, and r²SCAN shows that the coarser mesh displaces its structure, that is corrected in the same way.", "caveats": ["Elemental Ni's magnetic order and energy are in doubt, since its d orbitals have several states. In our tests in HSE06, a ferromagnet of lower symmetry lay 0.05 eV per atom below the cubic one that was compared."]}, "notes": ["r²SCAN0 began from r²SCAN's result, and ran on a coarser k-mesh. Its energy is corrected to the usual mesh by the change that r²SCAN shows between the two, which in a metal leaves it uncertain by 5 to 20 meV per atom.", "Elemental Ni's magnetic order and energy are in doubt, since its d orbitals have several states. In our tests in HSE06, a ferromagnet of lower symmetry lay 0.05 eV per atom below the cubic one that was compared."], "values": {"volume_Å3_per_atom": 13.66, "density_g_per_cm3": 8.63, "band_gap_eV": 0.0, "magnetic_order": "ferromagnetic", "net_spin_moment_μB_per_formula_unit": 0.28, "largest_atomic_spin_moment_μB": 0.22}, "structure": {"cell": {"a": 6.023}, "sites": [["Ni", "8c", 0.25, 0.25, 0.25], ["Ti", "4a", 0, 0, 0], ["Sn", "4b", 0.5, 0.5, 0.5]], "relaxed_in": "r²SCAN0", "starting_structure": "a measured one from the Crystallography Open Database", "before_relaxation": {"space_group": "Fm-3m", "cell": {"a": 6.089}, "sites": [["Ni", "8c", 0.25, 0.25, 0.25], ["Ti", "4a", 0, 0, 0], ["Sn", "4b", 0.5, 0.5, 0.5]]}}, "measured": ["Measured at an unlisted temperature: a = 6.089 Å (Jeitschko, Metallurgical Transactions 1, 3159, 1970; COD 1538588). The relaxed volume is 3.2% smaller."], "notes_on_the_results": {"notes": ["Relaxed Ni₂TiSn: space group Fm-3m, 4 atoms in the primitive cell, 13.66 Å³ per atom, 8.63 g/cm³", "Neighbours: Ni has 4 Ti at 2.61 Å, 4 Sn at 2.61 Å and 6 Ni at 3.01 Å. Ti has 8 Ni at 2.61 Å and 6 Sn at 3.01 Å. Sn has 8 Ni at 2.61 Å and 6 Ti at 3.01 Å.", "Formation energy: −0.422 eV per atom, from fcc Ni (space group Fm-3m, antiferromagnetic in the lowest state that our search found in r²SCAN0, unlike the real metal), ω-Ti (space group P6/mmm; r²SCAN0 puts this form 25 meV per atom lower than hcp Ti) and grey Sn (space group Fd-3m).", "Magnetism: ferromagnetic, with a net moment of 0.28 μB per formula unit (μ₀M = 0.060 T). The moments within atomic spheres, whose radii are about 0.4 of each atom's shortest bond and so grow with it, are Ti 0.22 μB. r²SCAN gives smaller moments or none. These came from a start with parallel high spins in r²SCAN0, which ended 2 meV per atom below its run from r²SCAN's state, before any atom moved. Opposed spins of that size weren't tried, so they may lie lower.", "r²SCAN had relaxed the crystal to 13.95 Å³ per atom.", "Band gap (r²SCAN0): none, so it is a metal."]}, "run_times": {"this_calculation": ["r²SCAN single point, 13 runs: from 3 s (4 atoms, 7×7×7 k-mesh, spin-polarised) to 13 s (4 atoms, 16×16×16 k-mesh, spin-polarised) on 4 vCPUs, summing to 83 s.", "r²SCAN relaxation, 2 runs (4 atoms): 6 s (9×9×9 k-mesh, 5 steps) and 12 s (16×16×16 k-mesh, 3 steps) on 4 vCPUs (Intel Xeon).", "r²SCAN0 single point, 3 runs (4 atoms, 7×7×7 k-mesh): from 20 s to 3.6 min (spin-polarised) on 16 vCPUs, summing to 5.1 min.", "r²SCAN0 relaxation, 2 runs (4 atoms, 7×7×7 k-mesh, 4 steps): 2.4 min and 3.3 min (spin-polarised) on 16 vCPUs.", "Together these used 3.0 vCPU-hours."]}}